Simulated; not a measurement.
{"formula": "ZrIrPdCu", "space_group": "Pmmm", "property": "electric field gradients and quadrupole couplings", "method": {"name": "r²SCAN", "program": "our DFT code", "known_error": "These runs use's own PAW data, which differ from the ground state's."}, "notes": ["The gradients are for atoms at rest. Vzz is the tensor's principal value of largest size. A coupling is the size of eQVzz/h, for the isotope's tabulated quadrupole moment Q (Stone, IAEA, INDC(NDS)-0833, 2021).", "Spin–orbit coupling is left out, which can move the gradients at and beside Ir. In our tests it moved some heavy elements' by next to nothing, and Bi's in Bi₂Se₃ by over half."], "caution": "Some of these results are doubtful; see the notes after them.", "values": {"sites": {"Zr": {"Vzz_1e21_V_per_m2": 2.69, "asymmetry": 0.21, "isotope": "91Zr", "quadrupole_coupling_size_MHz": 11.5, "highest_NQR_line_MHz": 3.41}, "Ir": {"Vzz_1e21_V_per_m2": -21.4, "asymmetry": 0.54, "Vzz_axis": "along c", "isotope": "191Ir", "quadrupole_coupling_size_MHz": 422, "highest_NQR_line_MHz": 221}, "Pd": {"Vzz_1e21_V_per_m2": 8.4, "asymmetry": 0.6, "isotope": "105Pd", "quadrupole_coupling_size_MHz": 134, "highest_NQR_line_MHz": 37.9}, "Cu": {"Vzz_1e21_V_per_m2": -2.49, "asymmetry": 0.73, "isotope": "63Cu", "quadrupole_coupling_size_MHz": 13.3, "highest_NQR_line_MHz": 7.2}}}, "structure": {"cell": {"a": 3.701, "b": 3.949, "c": 4.164}, "sites": [["Zr", "1a", 0, 0, 0], ["Ir", "1f", 0.5, 0.5, 0], ["Pd", "1d", 0.5, 0, 0.5], ["Cu", "1g", 0, 0.5, 0.5]], "relaxed_in": "r²SCAN", "starting_structure": "a calculated one from the Alexandria database"}, "ground_state": {"method": "r²SCAN", "program": "our DFT code", "energy_above_hull_meV_per_atom": 43, "magnetic_order": "none"}, "notes_on_the_results": {"notes": ["By Löwdin's projections in our DFT code, Ir's d orbitals hold 8.17 electrons, and dxy + dx²−y² − (dxz + dyz)/2 − dz² is −0.02, with z along the axis of Vzz. These counts move charge from anions to cations, so they compare only between sites with like neighbours, and to about 0.03 electron. A positive imbalance makes Vzz more positive, but uneven p orbitals, which aren't counted, often outweigh it.", "The gradient at Pd is what is left of large parts that cancel. In our repeats of gradients over 0.3 × 10²¹ V/m² that passed our other checks, our DFT code's and VASP's sizes differed by over a quarter at 3 of 36 sites of Pd.", "The gradient at Ir is less sure than the known error says.", "At Zr, Pd and Cu, a coarser mesh of k-points may change the gradient by up to a quarter, or by 0.04 × 10²¹ V/m² where it is small."]}, "run_times": {"this_property": ["Our DFT code, r²SCAN single point with electric field gradients (4 atoms, 15,960 k-points): 2.4 min on 4 vCPUs (Intel Xeon).", "Our DFT code, r²SCAN single point with electric field gradients on a coarser k-mesh as a check (4 atoms, 6,240 k-points): 82 s on 4 vCPUs (Intel Xeon).", "Our DFT code, r²SCAN single point (4 atoms, 3,432 k-points): 34 s on 4 vCPUs (AMD EPYC).", "Together these used 17 vCPU-minutes."]}}